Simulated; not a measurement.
{"formula": "FeO", "space_group": "P2_1/m", "property": "sound speeds, the Debye temperature, and rough estimates of the thermal conductivity", "method": {"name": "Christoffel's equation for sound, starting from the crystal as relaxed in optB88-vdW", "program": "VASP 6.6.1", "in_general": "The elastic constants, from strained cells in the ground state's own method, give the speeds and the Debye temperature. Cahill's model gives the conductivity of a glass, and Slack's formula a rough one for the crystal, with no scattering calculated and the anharmonicity guessed from Poisson's ratio. In our test on 51 measured crystals, with r²SCAN's elastic constants, Slack's was typically off by a factor of 2.6, either way. The ground state's own program gives the stresses. Our own scripts fit the elastic constants to them, and apply the published formulas.", "caveats": ["The ground state's runs didn't search the filling of the open d or f shell, so a state of lower energy, perhaps with a gap, may have been missed.", "Real wüstite lacks some of its Fe. This is ideal FeO, starting from the slightly rhombohedral cell that was measured at 10 K."]}, "values": {"longitudinal_sound_speed_of_a_polycrystal_in_km/s": null, "shear_sound_speed_of_a_polycrystal_in_km/s": null, "Debye_mean_of_the_sound_speeds_in_km/s": null, "highest_sound_speed_in_any_direction_in_km/s": null, "lowest_sound_speed_in_any_direction_in_km/s": null, "acoustic_impedance_of_a_polycrystal_in_MRayl": null, "Debye_temperature_from_the_elastic_constants_in_K": null, "least_lattice_thermal_conductivity_at_300_K_by_Cahill's_model_in_W/(m_K)": null, "lattice_thermal_conductivity_at_300_K_by_Slack's_formula_in_W/(m_K)": null}, "structure": {"cell": {"a": 3.026, "b": 2.939, "c": 4.367, "beta": 96.36}, "sites": [["Fe", "2e", 0.1997, 0.25, 0.2164], ["O", "2e", 0.2852, 0.25, 0.7268]], "relaxed_in": "optB88-vdW", "starting_structure": "a measured one from the Crystallography Open Database"}, "notes_on_the_results": {"notes": ["Sound, from the elastic constants by VASP's optB88-vdW: not settled, since a strained cell's calculation failed."]}, "run_times": {"this_calculation": ["The learned potential PET-OMat, finite-difference Hessian to precondition DFT's relaxation, 5 runs (8 atoms): 10 to 11 s each on 4 vCPUs (AMD EPYC), summing to 52 s.", "VASP, optB88-vdW relaxation in a fixed cell for the elastic constants, 4 runs (8 atoms, 4,048 k-points, spin-polarised, 3 steps): 1.7 to 2.3 h each on 16 vCPUs, summing to 8.2 h.", "VASP, optB88-vdW relaxation in a fixed cell for the elastic constants, unfinished (8 atoms, 4,048 k-points, spin-polarised): 8.3 h on 16 vCPUs (AMD EPYC).", "Together these used 265 vCPU-hours."]}}